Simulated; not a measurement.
{"material": "amorphous SiO₂/largely crystalline HfO₂ with an oxide layer of 50% Na and 50% Nb", "family": "dipole layers between amorphous silica and largely crystalline hafnia", "design": {"dopant": "Na", "codopant": "Nb", "share": 50}, "added_cations_1e14_per_cm2": {"Na": 3.63, "Nb": 3.63}, "method": "Learned potentials made this structure. NEP89 quenched the two films, and PET-MAD relaxed them, and then, with every mass set to 25 u, melted the middle of the stack at 5000 K, held it at 3200 K for 4.5 ps, cooled it to 1400 K in 9 ps and then to 100 K, and relaxed it. r²SCAN at 500 eV (PAW, Γ point, dipole correction) then relaxed it for up to 12 steps, towards 0.12 eV/Å. Atoms tagged 0 stayed where the potentials put them, and those tagged 2 moved as one body. The undoped stacks' and crystalline oxides' values were calculated beforehand in the DFT code, with the same PAW files. A threshold shift is the vacuum step of a blank, which is the same stack with a layer of HfO₂, less this stack's.", "check_against_measurements": "This method missed its check: for six elements, differences between mean shifts were 0.32 V off, where 0.25 was allowed and predicting no change gives 0.44. That supports a large change's direction, and not its size. The other quantities are unchecked. No measured shift was compared for Na. No measured shift was compared for Nb.", "limits": "There is no silicon channel, gate metal or fixed charge, and the layer was put at the interface by hand. The potentials have no explicit long-range electrostatics. PET-MAD's energies favour large dipoles more than r²SCAN's do, so it probably exaggerates differences between layers. The slab's free faces can set its gap. The melt's height is fixed by an assumed volume for each oxide, which the added thickness mostly repeats.", "note": "This is one small glass. Its step scatters from glass to glass by 0.6 to 1.2 V, depending on the layer, so only the mean of many is a prediction. A state's shares are as the DFT code divides it among the atoms, and another division would give other shares.", "zero_of_the_shifts": "The blank only adds HfO₂ to HfO₂, which should shift nothing, yet its vacuum step lies 0.26 ± 0.05 V from that of the stack with no layer, for an unknown cause. So the zero of these shifts is unsure by about that much, and those from the blank were mostly more negative than the measured ones.", "threshold_shift_of_all_cells_V": {"mean": -1.181, "standard_error": 0.086, "cells": 126, "mean_from_the_stack_with_no_layer": -0.92}, "r2SCAN": {"vacuum_step_hafnia_less_silica_eV": -0.374, "slab_gap_eV": 3.47, "highest_filled_state_shares": {"O": 0.94, "Si": 0.06, "Hf": 0.0, "Na": 0.01, "Nb": 0.0}, "lowest_empty_state_shares": {"O": 0.35, "Si": 0.01, "Hf": 0.03, "Na": 0.01, "Nb": 0.61}, "threshold_shift_V": -1.015, "largest_force_left_eV_per_angstrom": 0.106, "dopants": {"Na": {"effective_coordination_number": 3.64, "oxygen_bond_angstrom": 2.394, "share_of_its_oxygens_on_Si": 0.33, "share_of_its_oxygens_on_Hf": 0.27}, "Nb": {"effective_coordination_number": 4.22, "oxygen_bond_angstrom": 1.901, "share_of_its_oxygens_on_Si": 0.06, "share_of_its_oxygens_on_Hf": 0.56}}, "Si_O_Si_bridges": 47, "oxygens_on_one_Si": 2, "O_O_bonds": 0}, "structure_from_the_learned_potentials": {"cell_angstrom": [10.5, 10.5, 29.0], "elements": "O O O Si O O Si Si O O O O O O Si O O Si Si O O O Si O O Si Si Si Si O O O Si Si O O O O O O O O O Si O Si O O O O O O Si Si Si O Si O Si O Si O O Si O Si Si O O O O O O O Hf O O O Hf O O O Hf O O O O Hf Hf Hf O Hf Hf Hf O Hf Hf O Hf O Hf Hf O O O Hf Hf O O O O O Hf O O O Hf O O O Hf Hf O Hf O Hf Hf O O O O O O O O O Hf O O O O O O O Na O O O O Nb O O O Nb Nb O Nb O O O Na Na Na O", "tags": "00101011101100111000011000001111010101111000110011001100011111110000110021212221121112122211212111211121221221111212221222212111111222112222121211111111111111111111", "positions_angstrom": [[1.993, 1.491, 8.846], [4.124, 2.274, 7.45], [4.312, 8.078, 12.61], [9.264, 4.665, 5.925], [8.612, 8.978, 10.005], [5.684, 2.677, 5.418], [4.705, 10.059, 9.492], [3.862, 4.06, 11.11], [8.053, 1.061, 10.077], [8.797, 4.752, 7.48], [7.363, 8.387, 12.156], [0.996, 5.723, 9.664], [2.145, 7.383, 7.91], [10.11, 0.345, 8.602], [6.469, 5.457, 10.443], [9.951, 8.475, 12.764], [3.572, 3.585, 9.612], [0.971, 0.713, 7.839], [4.201, 2.12, 5.844], [4.209, 0.537, 5.482], [8.827, 8.846, 5.935], [1.434, 9.901, 18.035], [8.674, 10.38, 9.166], [0.707, 1.694, 6.556], [6.186, 9.282, 5.914], [2.077, 8.446, 6.677], [9.853, 7.606, 6.245], [4.667, 9.713, 6.302], [4.857, 1.323, 11.653], [3.959, 0.256, 12.445], [7.696, 5.082, 11.451], [6.582, 4.569, 9.093], [0.854, 7.152, 8.874], [8.875, 3.983, 11.238], [7.365, 2.613, 7.549], [5.032, 5.187, 11.125], [4.688, 10.034, 7.891], [3.528, 9.289, 10.278], [1.079, 6.661, 12.205], [0.672, 8.191, 10.15], [1.868, 9.226, 12.287], [10.065, 7.369, 7.871], [2.804, 2.816, 5.271], [7.881, 3.848, 8.466], [4.74, 1.102, 10.046], [7.921, 1.29, 11.675], [1.689, 9.894, 7.282], [1.978, 3.761, 7.548], [10.312, 4.52, 11.728], [6.706, 6.981, 10.011], [3.549, 8.567, 6.002], [7.71, 10.076, 7.938], [3.492, 9.222, 11.962], [1.118, 5.362, 11.249], [2.926, 2.761, 8.416], [8.186, 3.61, 5.252], [1.425, 3.113, 6.162], [6.086, 9.462, 10.065], [8.518, 9.209, 12.958], [8.836, 0.173, 12.355], [7.176, 8.414, 10.54], [8.522, 2.703, 12.12], [6.39, 1.184, 12.154], [0.747, 8.202, 11.792], [9.304, 6.249, 5.508], [7.235, 2.443, 5.926], [7.643, 9.903, 6.328], [7.726, 0.898, 5.636], [8.915, 3.56, 9.68], [2.46, 4.598, 11.667], [0.268, 4.088, 5.592], [0.856, 7.983, 5.693], [8.379, 4.786, 23.695], [9.455, 8.255, 20.072], [1.835, 3.033, 23.319], [4.283, 9.98, 18.16], [8.377, 1.287, 23.691], [0.363, 10.035, 21.934], [9.75, 8.284, 22.221], [9.45, 10.083, 18.231], [6.57, 8.258, 16.337], [0.361, 3.036, 21.932], [5.499, 8.229, 18.357], [6.774, 10.11, 17.99], [1.738, 4.77, 19.791], [3.086, 10.041, 21.736], [4.241, 8.243, 20.051], [1.836, 10.034, 23.322], [1.836, 6.533, 23.315], [7.086, 6.534, 23.323], [6.908, 1.328, 19.767], [2.823, 3.033, 19.559], [4.502, 8.286, 22.218], [2.815, 9.982, 19.585], [3.13, 8.286, 23.688], [8.094, 10.088, 19.66], [8.054, 6.48, 19.688], [6.942, 8.303, 19.769], [7.082, 3.034, 23.32], [9.57, 3.172, 14.894], [8.148, 3.012, 19.574], [0.28, 4.867, 18.315], [0.687, 1.285, 23.748], [6.75, 3.04, 17.847], [3.13, 4.784, 23.686], [9.749, 1.284, 22.22], [0.267, 1.196, 18.288], [5.938, 8.288, 23.748], [5.612, 3.033, 21.93], [5.5, 0.748, 16.026], [9.456, 1.334, 20.076], [9.329, 6.47, 18.159], [5.416, 1.293, 18.346], [3.088, 6.536, 21.732], [6.73, 6.454, 18.049], [5.614, 6.536, 21.933], [4.497, 1.284, 22.22], [0.689, 4.787, 23.745], [9.652, 8.152, 16.44], [8.337, 10.035, 21.737], [7.085, 10.034, 23.32], [9.748, 4.785, 22.22], [8.38, 8.284, 23.693], [5.485, 4.764, 18.466], [0.689, 8.282, 23.746], [2.807, 6.577, 19.603], [0.176, 8.296, 18.388], [0.553, 1.266, 16.288], [4.258, 6.505, 18.111], [4.257, 3.059, 18.076], [9.463, 4.763, 20.056], [8.336, 6.534, 21.737], [0.364, 6.534, 21.926], [5.938, 4.784, 23.745], [8.042, 4.997, 16.413], [1.478, 3.085, 17.886], [4.501, 4.784, 22.216], [5.936, 1.284, 23.746], [3.083, 3.03, 21.733], [3.128, 1.286, 23.696], [4.249, 4.758, 20.063], [8.334, 3.038, 21.736], [1.7, 8.295, 19.939], [5.616, 10.036, 21.927], [10.105, 5.574, 14.114], [2.21, 3.142, 14.677], [8.155, 6.764, 14.557], [4.228, 1.313, 20.024], [7.956, 9.538, 14.424], [7.02, 10.27, 16.009], [1.724, 1.287, 19.73], [9.453, 3.015, 18.014], [0.459, 4.9, 16.301], [0.838, 3.092, 15.777], [8.161, 6.977, 16.322], [1.38, 6.637, 18.124], [7.954, 3.181, 15.968], [8.219, 1.13, 16.231], [6.585, 3.158, 14.872], [6.92, 4.706, 19.871], [5.982, 7.337, 13.736], [10.467, 9.924, 15.251], [4.379, 2.413, 14.614], [4.364, 2.824, 12.035]]}, "structure_after_r2SCAN": {"cell_angstrom": [10.5, 10.5, 29.0], "elements": "O O O Si O O Si Si O O O O O O Si O O Si Si O O O Si O O Si Si Si Si O O O Si Si O O O O O O O O O Si O Si O O O O O O Si Si Si O Si O Si O Si O O Si O Si Si O O O O O O O Hf O O O Hf O O O Hf O O O O Hf Hf Hf O Hf Hf Hf O Hf Hf O Hf O Hf Hf O O O Hf Hf O O O O O Hf O O O Hf O O O Hf Hf O Hf O Hf Hf O O O O O O O O O Hf O O O O O O O Na O O O O Nb O O O Nb Nb O Nb O O O Na Na Na O", "tags": "00101011101100111000011000001111010101111000110011001100011111110000110021212221121112122211212111211121221221111212221222212111111222112222121211111111111111111111", "positions_angstrom": [[1.993, 1.491, 8.846], [4.124, 2.274, 7.45], [4.505, 8.018, 12.66], [9.264, 4.665, 5.925], [8.653, 8.879, 9.937], [5.684, 2.677, 5.418], [4.766, 10.028, 9.497], [3.781, 4.054, 11.099], [8.189, 0.932, 10.238], [8.797, 4.752, 7.48], [7.462, 8.205, 12.091], [0.923, 5.72, 9.652], [2.145, 7.383, 7.91], [10.11, 0.345, 8.602], [6.4, 5.409, 10.424], [10.06, 8.572, 12.624], [3.564, 3.617, 9.581], [0.971, 0.713, 7.839], [4.201, 2.12, 5.844], [4.209, 0.537, 5.482], [8.827, 8.846, 5.935], [1.954, 8.735, 18.292], [8.697, 10.326, 9.178], [0.707, 1.694, 6.556], [6.186, 9.282, 5.914], [2.077, 8.446, 6.677], [9.853, 7.606, 6.245], [4.667, 9.713, 6.302], [4.843, 1.358, 11.629], [4.157, 0.173, 12.467], [7.566, 4.948, 11.472], [6.554, 4.54, 9.068], [0.854, 7.152, 8.874], [8.835, 3.952, 11.264], [7.365, 2.613, 7.549], [4.953, 5.183, 11.1], [4.688, 10.034, 7.891], [3.652, 9.201, 10.312], [1.186, 6.702, 12.14], [0.766, 8.244, 10.103], [2.039, 9.179, 12.299], [10.065, 7.369, 7.871], [2.804, 2.816, 5.271], [7.881, 3.848, 8.466], [4.736, 1.073, 10.031], [7.94, 1.264, 11.806], [1.689, 9.894, 7.282], [1.978, 3.761, 7.548], [10.226, 4.61, 11.743], [6.696, 6.92, 9.97], [3.549, 8.567, 6.002], [7.71, 10.076, 7.938], [3.664, 9.143, 11.999], [1.058, 5.388, 11.244], [2.926, 2.761, 8.416], [8.186, 3.61, 5.252], [1.425, 3.113, 6.162], [6.169, 9.457, 10.068], [8.555, 9.016, 12.985], [8.524, 0.102, 12.727], [7.217, 8.339, 10.497], [8.703, 2.64, 12.178], [6.38, 1.472, 12.091], [0.88, 8.236, 11.741], [9.304, 6.249, 5.508], [7.235, 2.443, 5.926], [7.643, 9.903, 6.328], [7.726, 0.898, 5.636], [8.871, 3.526, 9.704], [2.352, 4.533, 11.64], [0.268, 4.088, 5.592], [0.856, 7.983, 5.693], [8.873, 3.621, 23.925], [9.959, 7.082, 20.306], [2.329, 1.868, 23.549], [4.801, 8.824, 18.411], [8.871, 0.122, 23.921], [0.857, 8.869, 22.164], [10.244, 7.118, 22.45], [9.975, 8.904, 18.484], [6.972, 7.202, 16.531], [0.855, 1.87, 22.162], [6.004, 7.081, 18.58], [7.284, 8.966, 18.26], [2.239, 3.615, 20.002], [3.58, 8.876, 21.966], [4.738, 7.083, 20.277], [2.329, 8.869, 23.551], [2.33, 5.368, 23.545], [7.58, 5.368, 23.553], [7.424, 0.201, 20.004], [3.328, 1.877, 19.801], [4.996, 7.121, 22.447], [3.329, 8.818, 19.825], [3.624, 7.121, 23.917], [8.604, 8.936, 19.893], [8.588, 5.328, 19.889], [7.454, 7.124, 19.972], [7.576, 1.868, 23.55], [10.148, 1.898, 15.138], [8.673, 1.874, 19.802], [0.804, 3.72, 18.508], [1.181, 0.12, 23.977], [7.3, 1.935, 18.066], [3.624, 3.618, 23.915], [10.243, 0.119, 22.45], [0.795, 0.015, 18.533], [6.432, 7.123, 23.978], [6.105, 1.868, 22.159], [5.947, -0.301, 16.372], [9.962, 0.187, 20.293], [9.873, 5.33, 18.367], [5.925, 0.158, 18.607], [3.582, 5.37, 21.961], [7.271, 5.295, 18.189], [6.108, 5.371, 22.163], [4.991, 0.118, 22.45], [1.182, 3.622, 23.975], [10.014, 7.06, 16.604], [8.831, 8.869, 21.966], [7.579, 8.869, 23.549], [10.241, 3.619, 22.45], [8.874, 7.119, 23.923], [5.994, 3.62, 18.702], [1.183, 7.116, 23.976], [3.32, 5.412, 19.831], [0.694, 7.128, 18.639], [1.124, 0.064, 16.544], [4.788, 5.348, 18.352], [4.783, 1.916, 18.333], [9.974, 3.597, 20.265], [8.83, 5.369, 21.967], [0.858, 5.368, 22.156], [6.431, 3.619, 23.974], [8.715, 3.874, 16.48], [2.003, 1.9, 18.131], [4.994, 3.619, 22.445], [6.43, 0.118, 23.976], [3.577, 1.865, 21.962], [3.622, 0.121, 23.925], [4.75, 3.609, 20.294], [8.827, 1.873, 21.965], [2.188, 7.121, 20.173], [6.11, 8.87, 22.157], [10.143, 4.102, 14.363], [2.824, 1.89, 14.93], [8.462, 5.75, 14.701], [4.727, 0.15, 20.265], [8.11, 8.696, 14.486], [7.437, 9.185, 16.282], [2.234, 0.125, 19.984], [9.963, 1.861, 18.211], [1.059, 3.688, 16.502], [1.444, 1.877, 16.022], [8.576, 5.866, 16.464], [1.915, 5.483, 18.327], [8.547, 2.005, 16.246], [8.755, -0.072, 16.524], [7.203, 1.935, 15.123], [7.426, 3.579, 20.092], [6.187, 6.995, 13.731], [10.69, 8.916, 15.44], [4.979, 1.195, 14.841], [4.207, 2.794, 11.994]]}, "run_times": ["melt and quench of 2 cells with the learned potential PET-MAD, 64 runs (164 atoms): 2,143 to 8,063 s each on 4 vCPUs (AMD EPYC, Intel Xeon).", "r²SCAN relaxation, 127 runs (164 atoms): 98 to 1,112 s each on 16 vCPUs (AMD EPYC, Intel Xeon).", "HSE06 single point, 3 runs (164 atoms): 463 to 929 s each on 16 vCPUs (AMD EPYC, Intel Xeon)."]}